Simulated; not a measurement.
{"material": "amorphous Ga₀.₈Sr₀.₂O₁.₄ on GaN", "family": "amorphous insulators on GaN and silicon carbide", "design": {"channel": "GaN", "host": "Ga", "guest": "Sr", "share": 0.2, "nitrogen": 0}, "what": "one periodic stack of amorphous Ga₀.₈Sr₀.₂O₁.₄ and GaN(0001), with two interfaces", "formula": "Ga160Sr10H18N120O79", "method": "Quenched from the melt with the learned potential PET-MAD, and partly relaxed in r²SCAN with the channel's inner planes held. The barriers use this stack's line-up, HSE06 edges for the channel, and dielectric-dependent PBE0 edges for the vibrating glass. The channel is two mirrored halves, whose backs are capped with hydrogen and face each other across a gap.", "check_against_measurements": {"summary": "Barriers for holes were compared with 18 photoemission values from three groups, mostly of simple oxides on GaN. A change of insulator within one group's values was 0.63 eV off, against 1.03 eV for predicting no change, but among the metal oxides alone it was hardly better than predicting no change. Barriers for electrons failed the same check (1.6 eV off, no better than no change), and oxynitrides, the interface's own dipole and the other properties are unchecked.", "properties": {"barrier for holes": {"bar": "missed, with an error in a change of 0.63 eV, where 0.5 was allowed and predicting no change gives 1.03", "least_change_taken_as_resolved": "0.65 eV"}}, "failed": {"barrier for electrons": "an error in a change of 1.63 eV, against a bar of 0.50 and 1.60 for predicting no change"}}, "known_limit": "Against 12 measured cases on GaN and SiC, ten of this method's conduction edges were within about 0.8 eV, as often high as low. MgO's was about 3 eV too low, and that of an oxide of Al and Ti 1.5 eV too high. So a change in the barrier for electrons between insulators was no better than predicting none.", "caveats": ["By our own rule, a cell is partly crystallised if its cations' strongest Bragg peak is over half a perfect crystal's. Glassy ones have 0.15 to 0.4 of it, and some lie between.", "The hybrid's gaps of these glasses can miss those of real films by about 2 eV either way. Silica's is 9.9 eV against a measured 8.9 (Afanas'ev and Stesmans, 2000), and MgO's barriers on GaN are 2.3 eV for holes and 0.1 for electrons, against a measured 1.2 and 2.8 (Supardan and colleagues, 2019)."], "against_photoemission": "This very pair wasn't compared. In the check's Ga₂O₃ on GaN, the insulator's conduction edge over the channel's valence edge is 0.38 eV below one group's measured value, and the barrier for holes is within 0.1 eV of one group's measured value. This design may miss by another amount.", "quench_ps": 13.8, "partly_crystallised": false, "strongest_bragg_peak_of_the_cations": 0.243, "barriers_ev": {"electrons": 0.257, "holes": 1.746}, "r2scan_gap_at_one_k_point_ev": 2.248, "largest_force_left_ev_angstrom": 0.07, "structure_from_learned_potential": {"lattice_angstrom": [[9.567, 5.524, 0.0], [-9.567, 5.524, 0.0], [0.0, 0.0, 47.115]], "sites_fractional": [["Ga", 0.9993, 0.5035, 0.5956], ["Ga", 0.1622, 0.8316, 0.5946], ["Ga", 0.9959, 0.9979, 0.5947], ["Ga", 0.1657, 0.3328, 0.5969], ["Ga", 0.3322, 0.6672, 0.5956], ["Ga", 0.3276, 0.1634, 0.5967], ["Ga", 0.4993, 0.4992, 0.5975], ["Ga", 0.6634, 0.8343, 0.5946], ["Ga", 0.4992, 0.0028, 0.5955], ["Ga", 0.6672, 0.3299, 0.5939], ["Ga", 0.8288, 0.6667, 0.5933], ["Ga", 0.8327, 0.1684, 0.594], ["N", 0.1652, 0.6661, 0.5818], ["N", 0.3309, 0.9992, 0.5825], ["N", 0.1643, 0.1666, 0.5821], ["N", 0.3331, 0.4997, 0.5829], ["N", 0.4971, 0.8354, 0.5818], ["N", 0.4975, 0.3291, 0.5828], ["N", 0.6615, 0.6672, 0.5816], ["N", 0.8298, 0.0006, 0.5811], ["N", 0.6649, 0.1644, 0.5809], ["N", 0.8317, 0.4982, 0.581], ["N", 0.9969, 0.8326, 0.5808], ["N", 0.0009, 0.3368, 0.5825], ["Ga", 0.1666, 0.6664, 0.5405], ["Ga", 0.3331, 0.0003, 0.5408], ["Ga", 0.1667, 0.167, 0.5408], ["Ga", 0.3336, 0.4998, 0.5412], ["Ga", 0.4995, 0.8336, 0.5405], ["Ga", 0.4992, 0.3327, 0.541], ["Ga", 0.6653, 0.6664, 0.5404], ["Ga", 0.8329, 0.9999, 0.5401], ["Ga", 0.6663, 0.1661, 0.5399], ["Ga", 0.8336, 0.4997, 0.54], ["Ga", 0.9998, 0.8336, 0.5399], ["Ga", 0.0009, 0.3343, 0.5407], ["N", 0.0, 0.5, 0.5268], ["N", 0.1667, 0.8333, 0.5268], ["N", 0.0, 0.0, 0.5268], ["N", 0.1667, 0.3333, 0.5268], ["N", 0.3333, 0.6667, 0.5268], ["N", 0.3333, 0.1667, 0.5268], ["N", 0.5, 0.5, 0.5268], ["N", 0.6667, 0.8333, 0.5268], ["N", 0.5, 0.0, 0.5268], ["N", 0.6667, 0.3333, 0.5268], ["N", 0.8333, 0.6667, 0.5268], ["N", 0.8333, 0.1667, 0.5268], ["Ga", 0.0, 0.5, 0.4853], ["Ga", 0.1667, 0.8333, 0.4853], ["Ga", 0.0, 0.0, 0.4853], ["Ga", 0.1667, 0.3333, 0.4853], ["Ga", 0.3333, 0.6667, 0.4853], ["Ga", 0.3333, 0.1667, 0.4853], ["Ga", 0.5, 0.5, 0.4853], ["Ga", 0.6667, 0.8333, 0.4853], ["Ga", 0.5, 0.0, 0.4853], ["Ga", 0.6667, 0.3333, 0.4853], ["Ga", 0.8333, 0.6667, 0.4853], ["Ga", 0.8333, 0.1667, 0.4853], ["N", 0.1667, 0.6667, 0.4717], ["N", 0.3333, 1.0, 0.4717], ["N", 0.1667, 0.1667, 0.4717], ["N", 0.3333, 0.5, 0.4717], ["N", 0.5, 0.8333, 0.4717], ["N", 0.5, 0.3333, 0.4717], ["N", 0.6667, 0.6667, 0.4717], ["N", 0.8333, 1.0, 0.4717], ["N", 0.6667, 0.1667, 0.4717], ["N", 0.8333, 0.5, 0.4717], ["N", 0.0, 0.8333, 0.4717], ["N", 1.0, 0.3333, 0.4717], ["Ga", 0.1667, 0.6667, 0.4301], ["Ga", 0.3333, 1.0, 0.4301], ["Ga", 0.1667, 0.1667, 0.4301], ["Ga", 0.3333, 0.5, 0.4301], ["Ga", 0.5, 0.8333, 0.4301], ["Ga", 0.5, 0.3333, 0.4301], ["Ga", 0.6667, 0.6667, 0.4301], ["Ga", 0.8333, 1.0, 0.4301], ["Ga", 0.6667, 0.1667, 0.4301], ["Ga", 0.8333, 0.5, 0.4301], ["Ga", 0.0, 0.8333, 0.4301], ["Ga", 1.0, 0.3333, 0.4301], ["N", 0.0, 0.5, 0.4166], ["N", 0.1667, 0.8333, 0.4166], ["N", 0.0, 0.0, 0.4166], ["N", 0.1667, 0.3333, 0.4166], ["N", 0.3333, 0.6667, 0.4166], ["N", 0.3333, 0.1667, 0.4166], ["N", 0.5, 0.5, 0.4166], ["N", 0.6667, 0.8333, 0.4166], ["N", 0.5, 0.0, 0.4166], ["N", 0.6667, 0.3333, 0.4166], ["N", 0.8333, 0.6667, 0.4166], ["N", 0.8333, 0.1667, 0.4166], ["Ga", 0.0, 0.5, 0.375], ["Ga", 0.1667, 0.8333, 0.375], ["Ga", 0.0, 0.0, 0.375], ["Ga", 0.1667, 0.3333, 0.375], ["Ga", 0.3333, 0.6667, 0.375], ["Ga", 0.3333, 0.1667, 0.375], ["Ga", 0.5, 0.5, 0.375], ["Ga", 0.6667, 0.8333, 0.375], ["Ga", 0.5, 0.0, 0.375], ["Ga", 0.6667, 0.3333, 0.375], ["Ga", 0.8333, 0.6667, 0.375], ["Ga", 0.8333, 0.1667, 0.375], ["N", 0.1667, 0.6667, 0.3614], ["N", 0.3333, 1.0, 0.3614], ["N", 0.1667, 0.1667, 0.3614], ["N", 0.3333, 0.5, 0.3614], ["N", 0.5, 0.8333, 0.3614], ["N", 0.5, 0.3333, 0.3614], ["N", 0.6667, 0.6667, 0.3614], ["N", 0.8333, 1.0, 0.3614], ["N", 0.6667, 0.1667, 0.3614], ["N", 0.8333, 0.5, 0.3614], ["N", 0.0, 0.8333, 0.3614], ["N", 1.0, 0.3333, 0.3614], ["H", 0.3333, 1.0, 0.3398], ["H", 0.1667, 0.1667, 0.3398], ["H", 0.3333, 0.5, 0.3398], ["H", 0.5, 0.8333, 0.3398], ["H", 0.6667, 0.6667, 0.3398], ["H", 0.6667, 0.1667, 0.3398], ["H", 0.8333, 0.5, 0.3398], ["H", 0.0, 0.8333, 0.3398], ["H", 1.0, 0.3333, 0.3398], ["Ga", 0.0023, 0.4981, 0.0007], ["Ga", 0.1712, 0.8292, 0.9985], ["Ga", 0.0004, 0.9957, 0.9998], ["Ga", 0.1647, 0.3272, 0.9999], ["Ga", 0.3318, 0.6613, 0.9993], ["Ga", 0.334, 0.1649, 0.9997], ["Ga", 0.4983, 0.4943, 0.0003], ["Ga", 0.6649, 0.8254, 0.0007], ["Ga", 0.5024, 0.9974, 0.0009], ["Ga", 0.6707, 0.3368, 0.0003], ["Ga", 0.8345, 0.6671, 1.0], ["Ga", 0.8285, 0.1597, 0.0007], ["N", 0.1692, 0.6646, 0.0139], ["N", 0.3354, 0.9986, 0.0132], ["N", 0.1658, 0.1625, 0.0137], ["N", 0.3299, 0.495, 0.0135], ["N", 0.4994, 0.8284, 0.0137], ["N", 0.5008, 0.3304, 0.0139], ["N", 0.6658, 0.6607, 0.0139], ["N", 0.8318, 0.9932, 0.0139], ["N", 0.6665, 0.1665, 0.0137], ["N", 0.8367, 0.5025, 0.0142], ["N", 0.0043, 0.8315, 0.0128], ["N", 0.9979, 0.327, 0.0132], ["Ga", 0.1674, 0.667, 0.0549], ["Ga", 0.3334, 0.9999, 0.0547], ["Ga", 0.1667, 0.1662, 0.0549], ["Ga", 0.3327, 0.4996, 0.0549], ["Ga", 0.4997, 0.8323, 0.0551], ["Ga", 0.5001, 0.3329, 0.055], ["Ga", 0.6667, 0.6657, 0.0551], ["Ga", 0.8334, 0.999, 0.0551], ["Ga", 0.6667, 0.1669, 0.0551], ["Ga", 0.8339, 0.5006, 0.0552], ["Ga", 0.0011, 0.8332, 0.0545], ["Ga", 0.0001, 0.3326, 0.0549], ["N", 0.0, 0.5, 0.0687], ["N", 0.1667, 0.8333, 0.0687], ["N", 0.0, 0.0, 0.0687], ["N", 0.1667, 0.3333, 0.0687], ["N", 0.3333, 0.6667, 0.0687], ["N", 0.3333, 0.1667, 0.0687], ["N", 0.5, 0.5, 0.0687], ["N", 0.6667, 0.8333, 0.0687], ["N", 0.5, 0.0, 0.0687], ["N", 0.6667, 0.3333, 0.0687], ["N", 0.8333, 0.6667, 0.0687], ["N", 0.8333, 0.1667, 0.0687], ["Ga", 0.0, 0.5, 0.1102], ["Ga", 0.1667, 0.8333, 0.1102], ["Ga", 0.0, 0.0, 0.1102], ["Ga", 0.1667, 0.3333, 0.1102], ["Ga", 0.3333, 0.6667, 0.1102], ["Ga", 0.3333, 0.1667, 0.1102], ["Ga", 0.5, 0.5, 0.1102], ["Ga", 0.6667, 0.8333, 0.1102], ["Ga", 0.5, 0.0, 0.1102], ["Ga", 0.6667, 0.3333, 0.1102], ["Ga", 0.8333, 0.6667, 0.1102], ["Ga", 0.8333, 0.1667, 0.1102], ["N", 0.1667, 0.6667, 0.1238], ["N", 0.3333, 1.0, 0.1238], ["N", 0.1667, 0.1667, 0.1238], ["N", 0.3333, 0.5, 0.1238], ["N", 0.5, 0.8333, 0.1238], ["N", 0.5, 0.3333, 0.1238], ["N", 0.6667, 0.6667, 0.1238], ["N", 0.8333, 1.0, 0.1238], ["N", 0.6667, 0.1667, 0.1238], ["N", 0.8333, 0.5, 0.1238], ["N", 0.0, 0.8333, 0.1238], ["N", 1.0, 0.3333, 0.1238], ["Ga", 0.1667, 0.6667, 0.1654], ["Ga", 0.3333, 1.0, 0.1654], ["Ga", 0.1667, 0.1667, 0.1654], ["Ga", 0.3333, 0.5, 0.1654], ["Ga", 0.5, 0.8333, 0.1654], ["Ga", 0.5, 0.3333, 0.1654], ["Ga", 0.6667, 0.6667, 0.1654], ["Ga", 0.8333, 1.0, 0.1654], ["Ga", 0.6667, 0.1667, 0.1654], ["Ga", 0.8333, 0.5, 0.1654], ["Ga", 0.0, 0.8333, 0.1654], ["Ga", 1.0, 0.3333, 0.1654], ["N", 0.0, 0.5, 0.179], ["N", 0.1667, 0.8333, 0.179], ["N", 0.0, 0.0, 0.179], ["N", 0.1667, 0.3333, 0.179], ["N", 0.3333, 0.6667, 0.179], ["N", 0.3333, 0.1667, 0.179], ["N", 0.5, 0.5, 0.179], ["N", 0.6667, 0.8333, 0.179], ["N", 0.5, 0.0, 0.179], ["N", 0.6667, 0.3333, 0.179], ["N", 0.8333, 0.6667, 0.179], ["N", 0.8333, 0.1667, 0.179], ["Ga", 0.0, 0.5, 0.2205], ["Ga", 0.1667, 0.8333, 0.2205], ["Ga", 0.0, 0.0, 0.2205], ["Ga", 0.1667, 0.3333, 0.2205], ["Ga", 0.3333, 0.6667, 0.2205], ["Ga", 0.3333, 0.1667, 0.2205], ["Ga", 0.5, 0.5, 0.2205], ["Ga", 0.6667, 0.8333, 0.2205], ["Ga", 0.5, 0.0, 0.2205], ["Ga", 0.6667, 0.3333, 0.2205], ["Ga", 0.8333, 0.6667, 0.2205], ["Ga", 0.8333, 0.1667, 0.2205], ["N", 0.1667, 0.6667, 0.2341], ["N", 0.3333, 1.0, 0.2341], ["N", 0.1667, 0.1667, 0.2341], ["N", 0.3333, 0.5, 0.2341], ["N", 0.5, 0.8333, 0.2341], ["N", 0.5, 0.3333, 0.2341], ["N", 0.6667, 0.6667, 0.2341], ["N", 0.8333, 1.0, 0.2341], ["N", 0.6667, 0.1667, 0.2341], ["N", 0.8333, 0.5, 0.2341], ["N", 0.0, 0.8333, 0.2341], ["N", 1.0, 0.3333, 0.2341], ["H", 0.3333, 1.0, 0.2557], ["H", 0.1667, 0.1667, 0.2557], ["H", 0.3333, 0.5, 0.2557], ["H", 0.5, 0.8333, 0.2557], ["H", 0.6667, 0.6667, 0.2557], ["H", 0.6667, 0.1667, 0.2557], ["H", 0.8333, 0.5, 0.2557], ["H", 0.0, 0.8333, 0.2557], ["H", 1.0, 0.3333, 0.2557], ["O", 0.6018, 0.3626, 0.8901], ["Ga", 0.3235, 0.9355, 0.7732], ["Ga", 0.6546, 0.4645, 0.6497], ["O", 0.3381, 0.1005, 0.7854], ["Ga", 0.7696, 0.5997, 0.7053], ["Ga", 0.9741, 0.1394, 0.9459], ["O", 0.2864, 0.3605, 0.69], ["O", 0.3282, 0.8311, 0.8025], ["O", 0.9467, 0.3371, 0.6839], ["Ga", 0.7969, 0.7828, 0.9343], ["Ga", 0.8315, 0.0967, 0.8931], ["O", 0.3591, 0.4874, 0.9152], ["O", 0.6519, 0.7994, 0.961], ["O", 0.6501, 0.1477, 0.6915], ["O", 0.8128, 0.1243, 0.9618], ["O", 0.0295, 0.9147, 0.7297], ["O", 0.0205, 0.5578, 0.8177], ["Sr", 0.1643, 0.5999, 0.7768], ["O", 0.8996, 0.5186, 0.9107], ["Ga", 0.6275, 0.8009, 0.7891], ["Ga", 0.3247, 0.3286, 0.9424], ["O", 0.311, 0.5464, 0.8119], ["Ga", 0.4532, 0.3636, 0.703], ["Ga", 0.4927, 0.8417, 0.6496], ["O", 0.5164, 0.9862, 0.9614], ["O", 0.4413, 0.9747, 0.7393], ["O", 0.833, 0.1737, 0.6337], ["Sr", 0.1247, 0.4707, 0.9219], ["Sr", 0.0594, 0.0121, 0.776], ["O", 0.0422, 0.7951, 0.6824], ["Ga", 0.5182, 0.1372, 0.665], ["O", 0.6185, 0.2871, 0.7506], ["O", 0.1468, 0.808, 0.7624], ["O", 0.7851, 0.8345, 0.7677], ["Ga", 0.4862, 0.6431, 0.9384], ["O", 0.1317, 0.8153, 0.6332], ["Ga", 0.4934, 0.4528, 0.8957], ["O", 0.1509, 0.3012, 0.9594], ["O", 0.7966, 0.9453, 0.9191], ["O", 0.8377, 0.671, 0.9598], ["Ga", 0.7999, 0.4484, 0.7597], ["O", 0.297, 0.136, 0.6361], ["Sr", 0.6306, 0.7878, 0.7211], ["Sr", 0.1968, 0.5281, 0.6717], ["Ga", 0.8124, 0.7137, 0.7895], ["O", 0.6225, 0.9416, 0.8063], ["O", 0.5045, 0.0092, 0.6357], ["Ga", 0.209, 0.3063, 0.7273], ["O", 0.9915, 0.221, 0.9112], ["O", 0.6597, 0.8647, 0.6342], ["O", 0.8201, 0.6104, 0.857], ["O", 0.4947, 0.0183, 0.8546], ["O", 0.6157, 0.3437, 0.8327], ["O", 0.5191, 0.3021, 0.6749], ["O", 0.0854, 0.7, 0.8658], ["Ga", 0.6094, 0.1361, 0.73], ["Ga", 0.9864, 0.6906, 0.8321], ["O", 0.2013, 0.8365, 0.96], ["Ga", 0.355, 0.5673, 0.8497], ["O", 0.7534, 0.5293, 0.7884], ["O", 0.8442, 0.0154, 0.686], ["O", 0.0001, 0.5025, 0.9624], ["Ga", 0.0669, 0.7668, 0.7263], ["Ga", 0.3813, 0.5126, 0.7799], ["O", 0.9718, 0.9921, 0.6328], ["O", 0.8112, 0.6381, 0.6314], ["O", 0.5121, 0.4825, 0.6356], ["Ga", 0.5885, 0.4848, 0.8203], ["Sr", 0.4093, 0.1788, 0.8578], ["O", 0.9704, 0.8169, 0.811], ["Sr", 0.7171, 0.7824, 0.8668], ["Ga", 0.4492, 0.2628, 0.7668], ["O", 0.9916, 0.5111, 0.6364], ["Ga", 0.4892, 0.9228, 0.8884], ["O", 0.9374, 0.818, 0.9059], ["Ga", 0.8311, 0.0113, 0.647], ["Ga", 0.0501, 0.5091, 0.8534], ["O", 0.02, 0.2015, 0.7286], ["Ga", 0.3544, 0.8363, 0.9433], ["Ga", 0.8519, 0.5134, 0.9481], ["O", 0.3436, 0.6879, 0.6343], ["O", 0.9923, 0.9931, 0.9602], ["Ga", 0.9634, 0.6648, 0.6525], ["O", 0.872, 0.3601, 0.8608], ["O", 0.5869, 0.5278, 0.7168], ["O", 0.6584, 0.0746, 0.9065], ["O", 0.8135, 0.0263, 0.8587], ["O", 0.4688, 0.8089, 0.6879], ["O", 0.3527, 0.938, 0.9098], ["O", 0.6846, 0.3176, 0.6342], ["Ga", 0.8662, 0.1738, 0.7032], ["O", 0.239, 0.4355, 0.7539], ["O", 0.3352, 0.1786, 0.9608], ["Ga", 0.9616, 0.925, 0.6951], ["O", 0.6919, 0.3636, 0.9619], ["O", 0.884, 0.601, 0.7341], ["O", 0.4648, 0.7634, 0.8575], ["O", 0.4894, 0.688, 0.7646], ["O", 0.1297, 0.07, 0.6792], ["O", 0.336, 0.665, 0.9594], ["Ga", 0.7405, 0.4138, 0.864], ["Ga", 0.9284, 0.2271, 0.7608], ["O", 0.4709, 0.4877, 0.9618], ["O", 0.7906, 0.7633, 0.6922], ["Sr", 0.1673, 0.9868, 0.9279], ["O", 0.1912, 0.7056, 0.7128], ["O", 0.9603, 0.1564, 0.7913], ["O", 0.4925, 0.808, 0.919], ["O", 0.1687, 0.3352, 0.636], ["O", 0.8047, 0.5104, 0.6757], ["O", 0.7625, 0.1156, 0.7378], ["Sr", 0.5379, 0.1949, 0.9301], ["Ga", 0.9435, 0.6733, 0.8908], ["O", 0.1891, 0.4944, 0.8689], ["Ga", 0.1912, 0.958, 0.6604], ["Ga", 0.4644, 0.881, 0.8284], ["Ga", 0.6593, 0.9646, 0.9409], ["O", 0.9246, 0.39, 0.7639], ["O", 0.3497, 0.2524, 0.9074], ["Sr", 0.7996, 0.1682, 0.8247], ["Ga", 0.85, 0.3372, 0.6526], ["Ga", 0.3555, 0.8641, 0.7061], ["O", 0.3497, 0.9936, 0.6815], ["Ga", 0.2161, 0.2282, 0.6567], ["O", 0.4728, 0.4882, 0.8558], ["O", 0.6575, 0.6785, 0.8149], ["O", 0.632, 0.6409, 0.9128], ["O", 0.3474, 0.2552, 0.7343], ["O", 0.4584, 0.4025, 0.79]]}, "structure_after_r2scan": {"lattice_angstrom": [[9.567, 5.524, 0.0], [-9.567, 5.524, 0.0], [0.0, 0.0, 47.115]], "sites_fractional": [["Ga", 1.0, 0.5053, 0.5958], ["Ga", 0.1636, 0.8339, 0.5946], ["Ga", 0.9966, 0.9997, 0.5949], ["Ga", 0.167, 0.3348, 0.597], ["Ga", 0.3338, 0.6697, 0.5958], ["Ga", 0.3294, 0.1658, 0.5964], ["Ga", 0.5001, 0.5016, 0.5973], ["Ga", 0.6649, 0.8372, 0.5948], ["Ga", 0.5001, 0.0051, 0.5953], ["Ga", 0.6675, 0.3321, 0.594], ["Ga", 0.8298, 0.6688, 0.5933], ["Ga", 0.8338, 0.1716, 0.5942], ["N", 0.1662, 0.6679, 0.582], ["N", 0.3318, 0.0012, 0.5823], ["N", 0.1653, 0.1682, 0.5822], ["N", 0.3339, 0.502, 0.5829], ["N", 0.4987, 0.8377, 0.5818], ["N", 0.4988, 0.3318, 0.5827], ["N", 0.6628, 0.67, 0.5817], ["N", 0.8311, 0.0036, 0.5813], ["N", 0.6662, 0.1673, 0.5811], ["N", 0.8324, 0.5001, 0.5812], ["N", 0.9979, 0.8346, 0.5809], ["N", 0.0022, 0.339, 0.5826], ["Ga", 0.1667, 0.6666, 0.5405], ["Ga", 0.3333, 0.0005, 0.5406], ["Ga", 0.1667, 0.1672, 0.5408], ["Ga", 0.3336, 0.5001, 0.5412], ["Ga", 0.4998, 0.8339, 0.5405], ["Ga", 0.4994, 0.3331, 0.5409], ["Ga", 0.6654, 0.6669, 0.5404], ["Ga", 0.833, 0.0002, 0.5402], ["Ga", 0.6665, 0.1664, 0.5399], ["Ga", 0.8336, 0.4998, 0.5401], ["Ga", 0.9998, 0.8338, 0.54], ["Ga", 0.0011, 0.3346, 0.5408], ["N", 0.0, 0.5, 0.5268], ["N", 0.1667, 0.8333, 0.5268], ["N", 0.0, 0.0, 0.5268], ["N", 0.1667, 0.3333, 0.5268], ["N", 0.3333, 0.6667, 0.5268], ["N", 0.3333, 0.1667, 0.5268], ["N", 0.5, 0.5, 0.5268], ["N", 0.6667, 0.8333, 0.5268], ["N", 0.5, 0.0, 0.5268], ["N", 0.6667, 0.3333, 0.5268], ["N", 0.8333, 0.6667, 0.5268], ["N", 0.8333, 0.1667, 0.5268], ["Ga", 0.0, 0.5, 0.4853], ["Ga", 0.1667, 0.8333, 0.4853], ["Ga", 0.0, 0.0, 0.4853], ["Ga", 0.1667, 0.3333, 0.4853], ["Ga", 0.3333, 0.6667, 0.4853], ["Ga", 0.3333, 0.1667, 0.4853], ["Ga", 0.5, 0.5, 0.4853], ["Ga", 0.6667, 0.8333, 0.4853], ["Ga", 0.5, 0.0, 0.4853], ["Ga", 0.6667, 0.3333, 0.4853], ["Ga", 0.8333, 0.6667, 0.4853], ["Ga", 0.8333, 0.1667, 0.4853], ["N", 0.1667, 0.6667, 0.4717], ["N", 0.3333, 1.0, 0.4717], ["N", 0.1667, 0.1667, 0.4717], ["N", 0.3333, 0.5, 0.4717], ["N", 0.5, 0.8333, 0.4717], ["N", 0.5, 0.3333, 0.4717], ["N", 0.6667, 0.6667, 0.4717], ["N", 0.8333, 1.0, 0.4717], ["N", 0.6667, 0.1667, 0.4717], ["N", 0.8333, 0.5, 0.4717], ["N", 0.0, 0.8333, 0.4717], ["N", 1.0, 0.3333, 0.4717], ["Ga", 0.1667, 0.6667, 0.4301], ["Ga", 0.3333, 1.0, 0.4301], ["Ga", 0.1667, 0.1667, 0.4301], ["Ga", 0.3333, 0.5, 0.4301], ["Ga", 0.5, 0.8333, 0.4301], ["Ga", 0.5, 0.3333, 0.4301], ["Ga", 0.6667, 0.6667, 0.4301], ["Ga", 0.8333, 1.0, 0.4301], ["Ga", 0.6667, 0.1667, 0.4301], ["Ga", 0.8333, 0.5, 0.4301], ["Ga", 0.0, 0.8333, 0.4301], ["Ga", 1.0, 0.3333, 0.4301], ["N", 0.0, 0.5, 0.4166], ["N", 0.1667, 0.8333, 0.4166], ["N", 0.0, 0.0, 0.4166], ["N", 0.1667, 0.3333, 0.4166], ["N", 0.3333, 0.6667, 0.4166], ["N", 0.3333, 0.1667, 0.4166], ["N", 0.5, 0.5, 0.4166], ["N", 0.6667, 0.8333, 0.4166], ["N", 0.5, 0.0, 0.4166], ["N", 0.6667, 0.3333, 0.4166], ["N", 0.8333, 0.6667, 0.4166], ["N", 0.8333, 0.1667, 0.4166], ["Ga", 0.0, 0.5, 0.375], ["Ga", 0.1667, 0.8333, 0.375], ["Ga", 0.0, 0.0, 0.375], ["Ga", 0.1667, 0.3333, 0.375], ["Ga", 0.3333, 0.6667, 0.375], ["Ga", 0.3333, 0.1667, 0.375], ["Ga", 0.5, 0.5, 0.375], ["Ga", 0.6667, 0.8333, 0.375], ["Ga", 0.5, 0.0, 0.375], ["Ga", 0.6667, 0.3333, 0.375], ["Ga", 0.8333, 0.6667, 0.375], ["Ga", 0.8333, 0.1667, 0.375], ["N", 0.1667, 0.6667, 0.3614], ["N", 0.3333, 1.0, 0.3614], ["N", 0.1667, 0.1667, 0.3614], ["N", 0.3333, 0.5, 0.3614], ["N", 0.5, 0.8333, 0.3614], ["N", 0.5, 0.3333, 0.3614], ["N", 0.6667, 0.6667, 0.3614], ["N", 0.8333, 1.0, 0.3614], ["N", 0.6667, 0.1667, 0.3614], ["N", 0.8333, 0.5, 0.3614], ["N", 0.0, 0.8333, 0.3614], ["N", 1.0, 0.3333, 0.3614], ["H", 0.3333, 1.0, 0.3398], ["H", 0.1667, 0.1667, 0.3398], ["H", 0.3333, 0.5, 0.3398], ["H", 0.5, 0.8333, 0.3398], ["H", 0.6667, 0.6667, 0.3398], ["H", 0.6667, 0.1667, 0.3398], ["H", 0.8333, 0.5, 0.3398], ["H", 0.0, 0.8333, 0.3398], ["H", 1.0, 0.3333, 0.3398], ["Ga", 0.0032, 0.4992, 0.0008], ["Ga", 0.1721, 0.8308, 0.9987], ["Ga", 0.0018, 0.9977, 0.9999], ["Ga", 0.1666, 0.3295, 0.0], ["Ga", 0.3329, 0.663, 0.9995], ["Ga", 0.3355, 0.1668, 0.9995], ["Ga", 0.4996, 0.4965, 0.0004], ["Ga", 0.666, 0.8271, 0.0008], ["Ga", 0.5037, 0.9992, 0.0009], ["Ga", 0.6717, 0.3383, 0.0001], ["Ga", 0.8356, 0.6684, 0.0001], ["Ga", 0.8298, 0.1613, 0.0007], ["N", 0.17, 0.6658, 0.0139], ["N", 0.3368, 0.0005, 0.0132], ["N", 0.1676, 0.1645, 0.0137], ["N", 0.3314, 0.4969, 0.0136], ["N", 0.5006, 0.8301, 0.0137], ["N", 0.5023, 0.3324, 0.0137], ["N", 0.6672, 0.6625, 0.0139], ["N", 0.8329, 0.9947, 0.0139], ["N", 0.6679, 0.1684, 0.0136], ["N", 0.8376, 0.5036, 0.0141], ["N", 0.0052, 0.833, 0.0128], ["N", 0.9992, 0.3284, 0.0132], ["Ga", 0.1674, 0.667, 0.055], ["Ga", 0.3336, 0.0003, 0.0547], ["Ga", 0.1669, 0.1665, 0.0549], ["Ga", 0.3327, 0.4998, 0.0549], ["Ga", 0.4998, 0.8326, 0.0551], ["Ga", 0.5002, 0.3331, 0.0549], ["Ga", 0.6668, 0.6659, 0.0552], ["Ga", 0.8334, 0.9992, 0.0551], ["Ga", 0.6668, 0.1672, 0.0551], ["Ga", 0.8338, 0.5007, 0.0551], ["Ga", 0.0011, 0.8334, 0.0546], ["Ga", 0.0002, 0.3327, 0.0549], ["N", 0.0, 0.5, 0.0687], ["N", 0.1667, 0.8333, 0.0687], ["N", 0.0, 0.0, 0.0687], ["N", 0.1667, 0.3333, 0.0687], ["N", 0.3333, 0.6667, 0.0687], ["N", 0.3333, 0.1667, 0.0687], ["N", 0.5, 0.5, 0.0687], ["N", 0.6667, 0.8333, 0.0687], ["N", 0.5, 0.0, 0.0687], ["N", 0.6667, 0.3333, 0.0687], ["N", 0.8333, 0.6667, 0.0687], ["N", 0.8333, 0.1667, 0.0687], ["Ga", 0.0, 0.5, 0.1102], ["Ga", 0.1667, 0.8333, 0.1102], ["Ga", 0.0, 0.0, 0.1102], ["Ga", 0.1667, 0.3333, 0.1102], ["Ga", 0.3333, 0.6667, 0.1102], ["Ga", 0.3333, 0.1667, 0.1102], ["Ga", 0.5, 0.5, 0.1102], ["Ga", 0.6667, 0.8333, 0.1102], ["Ga", 0.5, 0.0, 0.1102], ["Ga", 0.6667, 0.3333, 0.1102], ["Ga", 0.8333, 0.6667, 0.1102], ["Ga", 0.8333, 0.1667, 0.1102], ["N", 0.1667, 0.6667, 0.1238], ["N", 0.3333, 1.0, 0.1238], ["N", 0.1667, 0.1667, 0.1238], ["N", 0.3333, 0.5, 0.1238], ["N", 0.5, 0.8333, 0.1238], ["N", 0.5, 0.3333, 0.1238], ["N", 0.6667, 0.6667, 0.1238], ["N", 0.8333, 1.0, 0.1238], ["N", 0.6667, 0.1667, 0.1238], ["N", 0.8333, 0.5, 0.1238], ["N", 0.0, 0.8333, 0.1238], ["N", 1.0, 0.3333, 0.1238], ["Ga", 0.1667, 0.6667, 0.1654], ["Ga", 0.3333, 1.0, 0.1654], ["Ga", 0.1667, 0.1667, 0.1654], ["Ga", 0.3333, 0.5, 0.1654], ["Ga", 0.5, 0.8333, 0.1654], ["Ga", 0.5, 0.3333, 0.1654], ["Ga", 0.6667, 0.6667, 0.1654], ["Ga", 0.8333, 1.0, 0.1654], ["Ga", 0.6667, 0.1667, 0.1654], ["Ga", 0.8333, 0.5, 0.1654], ["Ga", 0.0, 0.8333, 0.1654], ["Ga", 1.0, 0.3333, 0.1654], ["N", 0.0, 0.5, 0.179], ["N", 0.1667, 0.8333, 0.179], ["N", 0.0, 0.0, 0.179], ["N", 0.1667, 0.3333, 0.179], ["N", 0.3333, 0.6667, 0.179], ["N", 0.3333, 0.1667, 0.179], ["N", 0.5, 0.5, 0.179], ["N", 0.6667, 0.8333, 0.179], ["N", 0.5, 0.0, 0.179], ["N", 0.6667, 0.3333, 0.179], ["N", 0.8333, 0.6667, 0.179], ["N", 0.8333, 0.1667, 0.179], ["Ga", 0.0, 0.5, 0.2205], ["Ga", 0.1667, 0.8333, 0.2205], ["Ga", 0.0, 0.0, 0.2205], ["Ga", 0.1667, 0.3333, 0.2205], ["Ga", 0.3333, 0.6667, 0.2205], ["Ga", 0.3333, 0.1667, 0.2205], ["Ga", 0.5, 0.5, 0.2205], ["Ga", 0.6667, 0.8333, 0.2205], ["Ga", 0.5, 0.0, 0.2205], ["Ga", 0.6667, 0.3333, 0.2205], ["Ga", 0.8333, 0.6667, 0.2205], ["Ga", 0.8333, 0.1667, 0.2205], ["N", 0.1667, 0.6667, 0.2341], ["N", 0.3333, 1.0, 0.2341], ["N", 0.1667, 0.1667, 0.2341], ["N", 0.3333, 0.5, 0.2341], ["N", 0.5, 0.8333, 0.2341], ["N", 0.5, 0.3333, 0.2341], ["N", 0.6667, 0.6667, 0.2341], ["N", 0.8333, 1.0, 0.2341], ["N", 0.6667, 0.1667, 0.2341], ["N", 0.8333, 0.5, 0.2341], ["N", 0.0, 0.8333, 0.2341], ["N", 1.0, 0.3333, 0.2341], ["H", 0.3333, 1.0, 0.2557], ["H", 0.1667, 0.1667, 0.2557], ["H", 0.3333, 0.5, 0.2557], ["H", 0.5, 0.8333, 0.2557], ["H", 0.6667, 0.6667, 0.2557], ["H", 0.6667, 0.1667, 0.2557], ["H", 0.8333, 0.5, 0.2557], ["H", 0.0, 0.8333, 0.2557], ["H", 1.0, 0.3333, 0.2557], ["O", 0.608, 0.3719, 0.889], ["Ga", 0.3362, 0.9562, 0.7729], ["Ga", 0.6563, 0.4716, 0.6498], ["O", 0.3523, 0.1208, 0.7858], ["Ga", 0.7763, 0.6106, 0.7053], ["Ga", 0.9795, 0.145, 0.9462], ["O", 0.293, 0.3723, 0.6899], ["O", 0.3398, 0.851, 0.8021], ["O", 0.953, 0.3479, 0.684], ["Ga", 0.7985, 0.784, 0.9343], ["Ga", 0.8361, 0.0985, 0.8934], ["O", 0.3611, 0.4912, 0.9152], ["O", 0.6545, 0.8016, 0.9611], ["O", 0.6548, 0.1643, 0.6899], ["O", 0.816, 0.1264, 0.9618], ["O", 0.0318, 0.9262, 0.7289], ["O", 0.0333, 0.5787, 0.8169], ["Sr", 0.1753, 0.6216, 0.7759], ["O", 0.9066, 0.5256, 0.9107], ["Ga", 0.6362, 0.8205, 0.7893], ["Ga", 0.3291, 0.3333, 0.9422], ["O", 0.3196, 0.563, 0.8115], ["Ga", 0.4604, 0.378, 0.7034], ["Ga", 0.4959, 0.8497, 0.6497], ["O", 0.5198, 0.9892, 0.9614], ["O", 0.4531, 0.9951, 0.7388], ["O", 0.836, 0.1809, 0.6341], ["Sr", 0.127, 0.4756, 0.9215], ["Sr", 0.0696, 0.028, 0.7747], ["O", 0.0466, 0.8018, 0.6822], ["Ga", 0.5193, 0.1483, 0.6637], ["O", 0.6287, 0.3064, 0.7501], ["O", 0.1573, 0.8324, 0.7624], ["O", 0.7945, 0.8543, 0.7682], ["Ga", 0.4875, 0.6466, 0.9383], ["O", 0.1348, 0.8203, 0.6332], ["Ga", 0.4981, 0.4604, 0.8953], ["O", 0.1551, 0.3059, 0.9596], ["O", 0.7987, 0.9466, 0.919], ["O", 0.8391, 0.6725, 0.9599], ["Ga", 0.8092, 0.4667, 0.7603], ["O", 0.3063, 0.1428, 0.636], ["Sr", 0.6406, 0.803, 0.721], ["Sr", 0.199, 0.534, 0.6711], ["Ga", 0.8209, 0.7336, 0.7901], ["O", 0.634, 0.9612, 0.8071], ["O", 0.5051, 0.0146, 0.6354], ["Ga", 0.2181, 0.3236, 0.7274], ["O", 0.9954, 0.2248, 0.9114], ["O", 0.6625, 0.8721, 0.6344], ["O", 0.8257, 0.6216, 0.8565], ["O", 0.4962, 0.0302, 0.8555], ["O", 0.6175, 0.3568, 0.8314], ["O", 0.519, 0.3124, 0.6749], ["O", 0.0908, 0.7124, 0.8657], ["Ga", 0.6195, 0.1569, 0.7285], ["Ga", 0.9935, 0.7063, 0.8318], ["O", 0.2045, 0.84, 0.9603], ["Ga", 0.3627, 0.5825, 0.8493], ["O", 0.7646, 0.5494, 0.7889], ["O", 0.8507, 0.0258, 0.6861], ["O", 0.0005, 0.502, 0.9624], ["Ga", 0.0748, 0.7823, 0.7264], ["Ga", 0.3909, 0.5325, 0.7792], ["O", 0.9713, 0.993, 0.633], ["O", 0.8132, 0.6429, 0.6315], ["O", 0.5135, 0.4884, 0.6354], ["Ga", 0.5948, 0.5017, 0.8199], ["Sr", 0.4104, 0.19, 0.8566], ["O", 0.9793, 0.8364, 0.8116], ["Sr", 0.7208, 0.7897, 0.8672], ["Ga", 0.4605, 0.2819, 0.7667], ["O", 0.9911, 0.5143, 0.6365], ["Ga", 0.4902, 0.9262, 0.8882], ["O", 0.9399, 0.8216, 0.9062], ["Ga", 0.8344, 0.0186, 0.6471], ["Ga", 0.0597, 0.5267, 0.8524], ["O", 0.0299, 0.2173, 0.7289], ["Ga", 0.3572, 0.8395, 0.9435], ["Ga", 0.8542, 0.5155, 0.9479], ["O", 0.3481, 0.6938, 0.6345], ["O", 0.9965, 0.9978, 0.9603], ["Ga", 0.966, 0.6702, 0.6525], ["O", 0.8808, 0.377, 0.8593], ["O", 0.5948, 0.5408, 0.7175], ["O", 0.6625, 0.0767, 0.9062], ["O", 0.8287, 0.0344, 0.8588], ["O", 0.4773, 0.8233, 0.6882], ["O", 0.355, 0.9402, 0.9102], ["O", 0.682, 0.3207, 0.6347], ["Ga", 0.8797, 0.1862, 0.7033], ["O", 0.2505, 0.4577, 0.7528], ["O", 0.3388, 0.183, 0.9606], ["Ga", 0.9665, 0.9338, 0.694], ["O", 0.6936, 0.3651, 0.9615], ["O", 0.8932, 0.6156, 0.734], ["O", 0.4714, 0.7787, 0.8576], ["O", 0.4989, 0.7092, 0.7645], ["O", 0.1362, 0.0789, 0.6785], ["O", 0.3385, 0.6682, 0.9596], ["Ga", 0.7439, 0.4233, 0.8621], ["Ga", 0.9378, 0.2459, 0.7606], ["O", 0.4729, 0.4917, 0.9619], ["O", 0.7952, 0.7719, 0.6914], ["Sr", 0.1705, 0.9892, 0.9279], ["O", 0.2011, 0.7218, 0.7141], ["O", 0.9776, 0.1778, 0.7906], ["O", 0.4954, 0.811, 0.919], ["O", 0.1737, 0.3393, 0.6361], ["O", 0.8067, 0.5164, 0.676], ["O", 0.7726, 0.1376, 0.7372], ["Sr", 0.5423, 0.1993, 0.9288], ["Ga", 0.946, 0.6781, 0.8906], ["O", 0.1961, 0.5083, 0.8683], ["Ga", 0.1952, 0.964, 0.6601], ["Ga", 0.4735, 0.8999, 0.8285], ["Ga", 0.662, 0.9666, 0.9407], ["O", 0.9331, 0.4075, 0.7648], ["O", 0.3571, 0.2597, 0.9069], ["Sr", 0.8218, 0.1818, 0.8252], ["Ga", 0.8479, 0.3418, 0.6536], ["Ga", 0.3647, 0.8789, 0.7064], ["O", 0.3539, 0.0036, 0.6813], ["Ga", 0.2299, 0.2395, 0.6568], ["O", 0.4813, 0.5051, 0.8557], ["O", 0.6645, 0.6961, 0.8149], ["O", 0.6342, 0.6438, 0.9129], ["O", 0.3541, 0.2701, 0.7348], ["O", 0.4679, 0.4227, 0.7892]]}, "definitions": "The barrier for holes is the channel's valence edge less the insulator's, and that for electrons is the insulator's conduction edge less the channel's. By our own rule, the glass's valence edge passes over one filled level for every 20 anions, which in oxides usually puts it 0.2 to 0.7 eV under the highest, and with nitrogen can put it further. Its conduction edge passes over up to as many empty levels that are spread over fewer than ten atoms.", "run_times": ["r²SCAN and HSE06 on the channel's crystal (4 atoms): 11 s on 16 vCPUs (Intel Xeon).", "melt, quench and vibrations of the glass with PET-MAD, 6 runs (120 atoms): 3,420 to 3,560 s each on 4 vCPUs (AMD EPYC).", "r²SCAN relaxation of the glass in the DFT code, 6 runs (120 atoms): 211 to 1,237 s each on 16 vCPUs (AMD EPYC).", "levels of the glass in the DFT code, once with HSE06 and twice with dielectric-dependent PBE0, 6 runs (120 atoms): 498 to 1,607 s each on 16 vCPUs (AMD EPYC, Intel Xeon).", "melt and quench of the insulator on the channel with PET-MAD, 10 runs (297 atoms): 1,267 to 2,185 s each on 16 vCPUs (AMD EPYC).", "r²SCAN relaxation of the stack in the DFT code, 10 runs (387 atoms): 347 to 1,345 s each on 16 vCPUs (AMD EPYC, Intel Xeon)."]}